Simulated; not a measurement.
{"formula": "Cr2NiRh2", "space_group": "C2/m", "property": "relaxed structure and formation energy", "method": {"name": "r²SCAN", "program": "dft", "known_error": "On magnetic metals in our tests, it missed measured formation enthalpies by 0.08 eV per atom and volumes by 2% on average. Its competing phases and elements may have used any of our builds. Put on one zero, their energies agreed within 0.13 meV per atom in nine of ten, but about one magnetic run in fifty ended in another state."}, "notes": ["A learned potential took the relaxation's first steps, and DFT finished it. No distortion of lower symmetry was looked for, except any that an order of spins or orbitals brings, so the crystal may be unstable against one.", "The hull is built from a list of measured and predicted phases of these elements, in the same method. Most of those were relaxed by a learned potential and then loosely by DFT, which in a few left the potential's cell as it was.", "In our tests the cohesive energies of 22 transition metals missed by 0.4 eV per atom on average, and a compound carries its elements' errors in proportion.", "The states at the Fermi level are averaged over about 0.1 eV.", "The formation energy is relative to antiferromagnetic bcc Cr, ferromagnetic fcc Ni and fcc Rh.", "Our list of phases has no other structure of this formula, so none was compared.", "r²SCAN puts the magnetic metals Cr, Fe and Co too low in energy beside many of their compounds, so one that has been made can seem unstable, most of all where that element is among its competing phases. In our tests, the formation energies of CoSb, Co₂P, Zr₂Co, HfCo₂, FeGe, FeSi and Cr₃Si lay about 0.1 to 0.2 eV per atom above measured ones, but those of Pt's alloys with Cr or Fe (CrPt₃, FePt, FePt₃ and Fe₃Pt) lay about as far below.", "r²SCAN can give a metal moments that are too large, or that the real one lacks, and can choose the wrong order.", "r²SCAN's large moments on Cr made several metals' volumes over 5% too large in our tests."], "structure": {"cell": {"a": 8.262, "b": 3.73, "c": 5.873, "beta": 134.45}, "sites": [["Cr", "4i", 0.2059, 0, 0.612], ["Ni", "2a", 0, 0, 0], ["Rh", "4i", 0.4061, 0, 0.2003]], "relaxed_in": "r²SCAN", "before_relaxation": {"source": "a calculated one from the Alexandria database", "space_group": "C2/m", "cell": {"a": 8.134, "b": 3.699, "c": 5.79, "beta": 133.78}, "sites": [["Cr", "4i", 0.2073, 0, 0.6114], ["Ni", "2a", 0, 0, 0], ["Rh", "4i", 0.4115, 0, 0.2053]]}}, "values": {"formation_energy_eV_per_atom": -0.033, "energy_above_hull_meV_per_atom": 87, "cohesive_energy_eV_per_atom": 4.53, "band_gap_eV": 0.0, "states_at_fermi_level_per_eV_per_atom": 0.66, "unenhanced_sommerfeld_coefficient_mJ_per_K2_per_mol_of_atoms": 1.55, "density_g_per_cm3": 9.47, "volume_Å3_per_atom": 12.92, "magnetic_order": "antiferromagnetic", "kind_of_order_is_decided_in_this_method": true, "net_moment_μB_per_formula_unit": 0.0, "dimensions_of_bonding": 3, "is_polar": false, "nearest_neighbours_Å": {"Cr–Rh": 2.56, "Ni–Rh": 2.6}, "neighbours": {"Cr": "6 Rh at 2.56 to 2.66 Å, 3 Ni (2 at 2.61 and 1 at 2.69 Å) and 3 Cr (1 at 2.65 and 2 at 2.66 Å) [cuboctahedron]", "Ni": "6 Rh (4 at 2.60 and 2 at 2.67 Å) and 6 Cr (4 at 2.61 and 2 at 2.69 Å) [cuboctahedron]", "Rh": "6 Cr at 2.56 to 2.66 Å, 3 Ni (2 at 2.60 and 1 at 2.67 Å) and 3 Rh (1 at 2.67 and 2 at 2.68 Å) [cuboctahedron]"}, "shortest_distances_of_other_pairs_Å": {"Ni–Ni": 3.73}, "lowest_mixture_of_other_formulas": [{"formula": "CrRh", "space_group": "P4/mmm", "share_of_atoms": 0.8, "formation_energy_eV_per_atom": -0.15, "structure_is_by_analogy": true}, {"formula": "Ni", "share_of_atoms": 0.2}], "energy_above_that_mixture_meV_per_atom": 87}, "run_times": {"relaxation_and_ground_state": ["The learned potential PET-OMat, first guess at the structure, which DFT may not use (5 atoms): 11 s on 4 vCPUs (AMD EPYC).", "r²SCAN single point, 2 runs (5 atoms, spin-polarised): 37 s (144 k-points) and 1.7 min (768 k-points, light settings) on 4 vCPUs (Intel Xeon).", "r²SCAN relaxation, 4 runs (spin-polarised): from 12 s (5 atoms, 640 k-points, 7 steps) to 50 s (10 atoms, 320 k-points, 6 steps) on 16 vCPUs, summing to 93 s.", "r²SCAN single point, 3 runs (5 atoms, 768 k-points, light settings): from 15 s to 50 s (spin-polarised) on 4 vCPUs (Intel Xeon), summing to 93 s.", "r²SCAN single point, 12 runs (spin-polarised): from 10 s to 30 s (both of those: 10 atoms, 384 k-points, light settings) on 16 vCPUs, summing to 3.1 min.", "r²SCAN single point with band energies (5 atoms, 1,296 k-points, bands at 814 k-points, spin-polarised): 25 s on 16 vCPUs (AMD EPYC).", "Together these used 97 vCPU-minutes."]}}